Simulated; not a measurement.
{"property": "segregation of a dopant, solute or vacancy to a planar fault", "host": "Au", "host_structure": "fcc", "fault": "intrinsic stacking fault on (1 1 1)", "guest": "Al on a site of Au", "series": ["Guests on sites of Au at the intrinsic stacking fault on (1 1 1) in fcc Au"], "definition": "A segregation energy is that of the cell with the guest at a site, less that with it at the reference, 13.1 Å from the fault's middle. A negative one means that the fault binds the guest.", "method": "r²SCAN in VASP 6.6.1, with plane waves and PAW, in a fixed periodic cell of 132 sites, in which the faults lie 26 Å apart and the guest 10.1 Å from its images. The learned potential PET-MAD, which knows no charge, relaxed 15 starts, with the guest or its neighbours pushed off each site. r²SCAN relaxed every atom, from each ideal site, with no shake to break a start's symmetry. It took the PAW files Au and Al, and our own optimiser moved the atoms. Any Bader charges are critic2's, on VASP's grid, and any moments are within the PAW spheres. The plane waves had a cutoff of 350 eV, with Gaussian smearing of 0.2 eV, and energies are taken to zero width. It was relaxed on 4×4×1 k-points, and its energy is on 6×6×2. Each final structure was run with and without spin, on the coarser mesh, and the lower state kept. PBEsol and RPBE repeated the main sites as single points on r²SCAN's structures, at 350 and 350 eV. The structures were scaled by 0.989 for PBEsol and 1.017 for RPBE, which brings the pure host to that functional's own volume. There is no spin–orbit coupling, and no vibration or temperature. Neighbours are listed out to 3.56 Å, or to 1.22 times the nearest one's distance if that is more. The clean fault's and the perfect crystal's values are from smaller cells, with their own meshes and cutoffs.", "known_errors": "No segregation energy has been checked directly. The changes that they imply in an intrinsic fault's energy missed their check against four measured alloys of Cu and Ag, with 5 to 10% of solute: all fell, as measured, but the median error was 75% (8 mJ/m²), and the three of Cu fell too far. Wider or longer cells, or denser k-meshes, moved the energies of ten substitutional solutes in nonmagnetic elemental metals by 0.005 eV (5%) on average, and at most by 0.02. Larger cells weren't tried in compounds. A search with three times the starts and no symmetry changed one of 13 cases drawn at random, none of them an interstitial, by over 0.01 eV. That was Ni in TiN, by 0.06, which can leave its site in several directions. A metal's expansion is an estimate, corrected by the finer mesh's stress and a guessed stiffness, and can differ by 0.05 Å from its relaxed structure's. Any checks and tests that are quoted were made in another program, our DFT code, on like cells. On six nonmagnetic solutes in metals, the two programs' segregation energies differed on average by 0.005 eV (6%) in r²SCAN, and 0.006 (9%) in PBEsol and RPBE.", "segregation_energy_on_the_site_nearest_the_fault's_middle_eV": {"r2SCAN": -0.027, "PBEsol": -0.055, "RPBE": -0.024}, "agreement": "The methods agree on the sign. They span 0.031, or 88% of their mean size.", "sites": [{"height_ang": -1.2, "segregation_energy_eV": {"r2SCAN": -0.027, "PBEsol": -0.055, "RPBE": -0.024}, "r2SCAN": {"without_the_guest": {"stacking": "hexagonal", "neighbours_ang": "6 Au at 2.918, 3 Au at 2.926, 3 Au at 2.936"}, "neighbours_ang": "9 Au at 2.867, 3 Au at 2.875", "move_off_the_site_ang": 0.01, "bader_charge_e": 1.8, "segregation_on_the_coarser_mesh_eV": -0.055}}, {"height_ang": -3.59, "segregation_energy_eV": {"r2SCAN": -0.013, "PBEsol": -0.032, "RPBE": -0.01}, "r2SCAN": {"without_the_guest": {"stacking": "cubic", "neighbours_ang": "9 Au at 2.918, 3 Au at 2.926"}, "neighbours_ang": "9 Au at 2.865, 3 Au at 2.873", "move_off_the_site_ang": 0.01, "bader_charge_e": 1.8, "segregation_on_the_coarser_mesh_eV": -0.032}}, {"height_ang": -5.98, "segregation_energy_eV": {"r2SCAN": -0.004}, "r2SCAN": {"without_the_guest": {"stacking": "cubic", "neighbours_ang": "12 Au at 2.918"}, "neighbours_ang": "3 Au at 2.861, 9 Au at 2.866", "move_off_the_site_ang": 0.0, "bader_charge_e": 1.8, "segregation_on_the_coarser_mesh_eV": -0.016}}, {"height_ang": -10.74, "segregation_energy_eV": {"r2SCAN": 0.0}, "r2SCAN": {"without_the_guest": {"stacking": "cubic", "neighbours_ang": "12 Au at 2.918"}, "neighbours_ang": "12 Au at 2.865", "move_off_the_site_ang": 0.0, "bader_charge_e": 1.8, "segregation_on_the_coarser_mesh_eV": -0.002}}, {"height_ang": -13.13, "role": "the reference", "stands_at_eV": 0.0, "r2SCAN": {"without_the_guest": {"stacking": "cubic", "neighbours_ang": "12 Au at 2.918"}, "neighbours_ang": "12 Au at 2.865", "move_off_the_site_ang": 0.0, "bader_charge_e": 1.8}}], "change_in_the_fault's_energy_for_each_percent_of_those_sites_mJ_per_m2": {"about": "It's an estimate for dilute guests spread at random, with no segregation. One part sums the energies on the 6 atomic planes of Au nearest the fault, and is uncertain by about 0.7, from the reference alone. The other is from the fault's own stress, as each per cent changes the lattice by −0.052%, taken as alike along all axes.", "r2SCAN": -2.8, "its_parts": {"from_the_sites": -1.9, "from_the_lattice": -0.8}}, "relaxation_volume_at_the_reference_from_the_cell's_pressure_r2SCAN_ang3": -2.8, "clean_fault_r2SCAN": {"energy_mJ_per_m2": 30.9, "expansion_along_the_normal_ang": 0.04, "volume_for_each_site_ang3": 17.6}, "perfect_crystal_r2SCAN": {"space_group": "Fm-3m (225)", "unstrained_cell_to_which_the_indices_refer": {"a_ang": 4.127, "b_ang": 4.127, "c_ang": 4.127, "alpha": 90.0, "beta": 90.0, "gamma": 90.0}, "bulk_modulus_at_fixed_shape_and_sites_GPa": 155}, "structures_r2SCAN": {"about": "The atoms are those nearest the guest, in Å from it, with z along the fault's normal.", "cell_ang": [[8.754, -5.054, 0.0], [0.0, 10.108, 0.0], [0.0, 0.0, 26.255]], "at_a_height_of_-1.2_ang": ["Al 0.000 0.000 0.000", "Au 1.436 0.829 2.338", "Au 0.000 -1.658 2.338", "Au -1.436 0.829 2.338", "Au 1.424 2.488 -0.013", "Au 2.867 -0.010 -0.013", "Au -1.443 -2.478 -0.013", "Au 1.443 -2.478 -0.013", "Au -2.867 -0.010 -0.013", "Au -1.424 2.488 -0.013", "Au 1.433 0.827 -2.351", "Au 0.000 -1.654 -2.351", "Au -1.433 0.827 -2.351", "Au -2.933 -1.693 2.401", "Au 2.933 -1.693 2.401", "Au 0.000 3.386 2.401", "Au -2.935 -1.694 -2.414", "Au 2.935 -1.694 -2.414", "Au 0.000 3.389 -2.414", "Au 0.000 0.000 4.771", "Au 4.368 2.522 -0.013", "Au 0.000 -5.044 -0.013", "Au -4.368 2.522 -0.013", "Au 2.912 3.368 2.386", "Au 4.372 0.838 2.386", "Au -1.460 -4.206 2.386", "Au 1.460 -4.206 2.386", "Au -4.372 0.838 2.386", "Au -2.912 3.368 2.386", "Au 2.910 3.366 -2.402"], "at_the_reference": ["Al 0.000 0.000 0.000", "Au 1.432 0.827 -2.338", "Au -1.432 -0.827 2.338", "Au 1.432 -0.827 2.338", "Au 0.000 -1.654 -2.338", "Au 0.000 1.654 2.338", "Au -1.432 0.827 -2.338", "Au 1.433 2.482 0.000", "Au 2.866 0.000 0.000", "Au -1.433 -2.482 0.000", "Au 1.433 -2.482 0.000", "Au -2.866 0.000 0.000", "Au -1.433 2.482 0.000", "Au 2.932 1.693 2.393", "Au -2.932 -1.693 -2.393", "Au 0.000 -3.385 2.393", "Au 2.932 -1.693 -2.393", "Au -2.932 1.693 2.393", "Au 0.000 3.385 -2.393", "Au -4.370 -0.838 2.376", "Au 2.910 3.365 -2.376", "Au -2.910 -3.365 2.376", "Au 4.370 0.838 -2.376", "Au -1.459 -4.203 -2.376", "Au 2.910 -3.365 2.376", "Au 1.459 -4.203 -2.376", "Au 4.370 -0.838 2.376", "Au -4.370 0.838 -2.376", "Au -1.459 4.203 2.376", "Au -2.910 3.365 -2.376"]}, "run_times": ["r²SCAN relaxation of the perfect crystal, in VASP (1 atoms): 424 s on 16 vCPUs (AMD EPYC).", "r²SCAN relaxation of a fault, with single points of it and of the perfect crystal, in VASP (11 atoms): 1,993 s on 32 vCPUs (AMD EPYC).", "a search of a guest's sites and forms on the learned potential PET-MAD (132 atoms): 54 s on 16 vCPUs (AMD EPYC).", "r²SCAN runs of the wide cell without a guest, in VASP, 2 runs (132 atoms): 3,979 to 7,513 s each on 32 vCPUs (AMD EPYC).", "r²SCAN relaxation and single point of a guest at one site, in VASP, 5 runs (132 atoms): 6,826 to 7,981 s each on 32 vCPUs (AMD EPYC).", "PBEsol search for the perfect crystal's volume, in VASP (1 atoms): 59 s on 16 vCPUs (Intel Xeon).", "PBEsol single points on r²SCAN's structures, in VASP, 3 runs (132 atoms): 2,590 to 2,812 s each on 32 vCPUs (AMD EPYC).", "RPBE search for the perfect crystal's volume, in VASP (1 atoms): 77 s on 16 vCPUs (Intel Xeon).", "RPBE single points on r²SCAN's structures, in VASP, 3 runs (132 atoms): 3,666 to 7,010 s each on 32 vCPUs (AMD EPYC)."]}